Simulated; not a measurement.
{"formula": "BiCo3O8", "space_group": "C2/m", "property": "band gap", "method": {"name": "HSE06, without phonons or spin–orbit coupling, but for the values that name the coupling", "program": "dft", "known_error": "In our tests on 44 magnetic insulators of 3d metals, HSE06 missed the measured gap, mostly an edge of absorption, by 0.7 eV on average, and was usually too wide."}, "notes": ["Whether the gap is direct is judged in the zone of the magnetic cell, which is twice as large as the crystal's primitive cell and folds its bands.", "That is with the moments along c, and is only an estimate, since a magnet's band edges may be other states in the two methods.", "The remaining notes are on the crystal's structure and ground state.", "r²SCAN+U can choose the wrong magnetic order, or give one to a crystal that really has none.", "With a U, an order of the d orbitals can distort a crystal far more than it really does."], "caution": "The crystal's structure or ground state is in some doubt; see the notes after the results.", "structure": {"cell": {"a": 9.623, "b": 5.602, "c": 6.133, "beta": 122.1}, "sites": [["Bi", "2a", 0, 0, 0], ["Co", "2c", 0, 0, 0.5], ["Co", "4f", 0.25, 0.25, 0.5], ["O", "4i", 0.2338, 0, 0.684], ["O", "4i", 0.2571, 0, 0.2944], ["O", "8j", 0.0216, 0.2352, 0.2955]], "relaxed_in": "r²SCAN+U (U = 2.3 eV on Co)", "starting_structure": "a calculated one from the Materials Project"}, "values": {"band_gap_eV": 2.38, "gap_type": "direct", "least_direct_gap_eV": 2.38, "band_gap_with_spin_orbit_eV": 2.37, "sizes_of_the_largest_moments_within_atomic_spheres_μB": {"Co": 1.03}}, "ground_state": {"method": "r²SCAN+U", "program": "dft", "energy_above_hull_meV_per_atom": 196, "band_gap_eV": 1.37, "band_gap_with_spin_orbit_eV": 1.35, "magnetic_order": "antiferromagnetic"}, "notes_on_the_results": {"notes": ["The gap with spin–orbit coupling is HSE06's, less the 0.01 eV that the coupling takes from the gap in r²SCAN+U on this structure.", "The remaining notes are on the crystal's structure and ground state.", "The crystal's relaxation began in space group R-3m with 12 atoms in the primitive cell, and didn't keep that symmetry.", "Another structure of this formula, one from the Materials Project in space group P4_32_12, lies 14 meV per atom below the crystal."]}, "run_times": {"this_property": ["HSE06 single point with band energies (24 atoms, 30 k-points, bands at 5 k-points, spin-polarised): 2.3 min on 16 vCPUs (AMD EPYC)."]}}